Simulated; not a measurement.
{"formula": "Zn3P2", "space_group": "P4_2/nmc", "property": "relaxed structure and ground state", "method": {"name": "BLYP", "program": "dft", "in_general": "The crystal is relaxed with density functional theory in a plane-wave PAW code, using BLYP, a GGA functional, with spin. DFT starts from a learned potential's guess (PET-MAD or PET-OMat) where that lies near the starting structure, and from the starting structure too where the guess goes far. A few collinear magnetic orders are tried wherever a moment survives, and the relaxation keeps the starting symmetry unless such an order lowers it. All this is at 0 K, for perfectly ordered crystals, without zero-point energy, spin–orbit coupling, a Hubbard U or long-range dispersion forces."}, "values": {"volume_Å3_per_atom": 20.45, "density_g_per_cm3": 4.19, "formation_energy_eV_per_atom": -0.258, "band_gap_eV": 0.41, "least_direct_gap_eV": 0.41, "magnetic_order": "none"}, "structure": {"origin_choice": 2, "cell": {"a": 8.308, "c": 11.85}, "sites": [["Zn", "8g", 0.25, 0.0437, 0.1436], ["Zn", "8g", 0.25, 0.503, 0.4134], ["Zn", "8g", 0.25, 0.5428, 0.8486], ["P", "4c", 0.75, 0.25, 0.0106], ["P", "4d", 0.25, 0.25, 0.5031], ["P", "8f", 0.006, 0.994, 0.25]], "relaxed_in": "BLYP", "starting_structure": "a measured one from the Crystallography Open Database", "before_relaxation": {"space_group": "P4_2/nmc", "origin_choice": 2, "cell": {"a": 8.078, "c": 11.397}, "sites": [["Zn", "8g", 0.25, 0.0325, 0.1334], ["Zn", "8g", 0.25, 0.5033, 0.3962], ["Zn", "8g", 0.25, 0.5324, 0.8568], ["P", "4c", 0.75, 0.25, 0.0029], ["P", "4d", 0.25, 0.25, 0.4943], ["P", "8f", 0.0043, 0.9957, 0.25]]}}, "measured": ["Measured at an unlisted temperature: a = 8.078 Å and c = 11.397 Å (Zhurnal Strukturnoi Khimii 45, 889, 2004; COD 1539991). The relaxed volume is 10.0% larger. In the measured cell, the relaxed fractional coordinates put every atom within 0.20 Å of its measured place."], "notes_on_the_results": {"notes": ["Relaxed Zn₃P₂: space group P4_2/nmc, 40 atoms in the primitive cell, 20.45 Å³ per atom, 4.19 g/cm³", "Neighbours: Zn1 has 4 P (1 at 2.39, 2 at 2.42 and 1 at 3.05 Å) [ZnP₄ tetrahedron, uneven bonds, angles 99 to 119°]. Zn2 has 4 P (1 at 2.35, 1 at 2.36 and 2 at 2.80 Å, the nearest two 124° apart) [ZnP₄ tetrahedron, uneven bonds, angles 93 to 124°]. Zn3 has 4 P (1 at 2.40, 2 at 2.46 and 1 at 3.04 Å) [ZnP₄ tetrahedron, uneven bonds, angles 99 to 120°]. P1 has 6 Zn (2 at 2.35, 2 at 2.40 and 2 at 3.05 Å). P2 has 6 Zn (2 at 2.36, 2 at 2.39 and 2 at 3.04 Å). P3 has 6 Zn (2 at 2.42, 2 at 2.46 and 2 at 2.80 Å). The shortest Zn–Zn distance is 3.22 Å.", "Formation energy: −0.258 eV per atom, from hcp Zn (space group P6_3/mmc) and black P (space group Cmce; measured enthalpies usually start from red P or else from white P, which lies higher).", "Magnetism: no moments survive from a start with parallel spins.", "Band gap (BLYP): 0.41 eV, direct, at Γ."]}, "run_times": {"this_calculation": ["The learned potential PET-MAD, first guess at the structure, which DFT may not use (40 atoms): 10 s on 4 vCPUs (AMD EPYC).", "BLYP single point, 2 runs (40 atoms): 36 s (64 k-points) and 46 s (18 k-points, spin-polarised) on 4 vCPUs (AMD EPYC).", "BLYP relaxation, 3 runs (40 atoms): from 22 s (64 k-points, 2 steps) to 58 s (36 k-points, 8 steps) on 16 vCPUs (AMD EPYC), summing to 1.9 min.", "BLYP single point with band energies (40 atoms, 36 k-points, bands at 42 k-points): 59 s on 16 vCPUs (Intel Xeon).", "BLYP single point with band energies (40 atoms, 36 k-points, bands at 3 k-points): 28 s on 4 vCPUs (AMD EPYC).", "Together these used 55 vCPU-minutes."]}}